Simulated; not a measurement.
{"formula": "Zr3Ti2Al4", "space_group": "C2/m", "property": "magnetic moments under pressure", "method": {"name": "r²SCAN, from cells of slightly less and more volume with the shape and atoms relaxed, at 0 K", "program": "dft", "known_error": "In our tests of r²SCAN on three strongly magnetic metals, the net moment's fall with pressure was within 12% of the measured one in two of them, but three times too small in YFe₂, and in 29 crystals whose d ln m/d ln V was 1 or more, another meta-GGA found no magnetic order in half, and typically differed by a factor of two in the rest."}, "caution": "The crystal's structure or ground state is in some doubt; see the notes after the results.", "values": {"log_moment_slope_with_log_volume": 3.56, "hydrostatic_bulk_modulus_GPa": 105}, "structure": {"cell": {"a": 10.275, "b": 4.504, "c": 8.54, "beta": 121.24}, "sites": [["Zr", "2a", 0, 0, 0], ["Zr", "4i", 0.3406, 0, 0.3249], ["Ti", "4i", 0.3538, 0, 0.6837], ["Al", "4i", 0.0476, 0, 0.3818], ["Al", "4i", 0.2929, 0, 0.9553]], "relaxed_in": "r²SCAN", "starting_structure": "a calculated one from the Alexandria database"}, "ground_state": {"method": "r²SCAN", "program": "dft", "energy_above_hull_meV_per_atom": 98, "magnetic_order": "antiferromagnetic"}, "notes_on_the_results": {"notes": ["With 2% less and more volume (steps of 0.02 in ln V), and the shape and atoms relaxed, in the same magnetic order, the pressure changes by +2.18 and −2.03 GPa, which is a bulk modulus of 105 GPa. Each 1% of volume changes a by 0.38%, b by 0.26% and c by 0.31%, and the angles too.", "The integral of the spin density's size, which is 0.28 μB per atom, changes by −7.34% when squeezed and by +6.89% when stretched, so d ln m/d ln V is 3.56.", "The remaining notes are on the crystal's structure and ground state.", "Only some starts reach its moments, and DFT often gives such a metal moments that the real one lacks, so this one's may not be real."]}, "run_times": {"this_property": ["r²SCAN relaxation in a fixed cell, 7 runs (18 atoms, 288 k-points, spin-polarised): from 59 s to 2.3 min (both of those: 4 steps) on 16 vCPUs (Intel Xeon), summing to 11 min."]}}